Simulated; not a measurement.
{"formula": "Ag2SeO3", "space_group": "P2_1/c", "property": "point defect", "of": {"defect": "N on O's site", "site": ["O", "4e", 0.3124, 0.2186, 0.812]}, "method": {"name": "HSE06 supercell at one k-point, with the atoms held where r²SCAN left them after a search in PBEsol, and corrected for its size", "program": "VASP 6.6.1, with our DFT code for the band gap and the permittivities, and pydefect 0.10.1 for the correction", "known_error": "Only two deep acceptors' levels were checked, which were 0.06 and 0.13 eV deeper than measured."}, "notes": ["Each charge's spin was chosen at a k-point that splits degenerate levels, and in PBEsol unless another came close there, so a higher one may be the true one. Only the nearest neighbours are listed, so longer bonds may be left out.", "The remaining notes are on the crystal's structure and ground state.", "r²SCAN puts Cu's and Ag's filled d levels too high, so such a compound's gap is typically 0.8 to 1.5 eV too narrow, and can close."], "caution": "Some of these results are doubtful; see the notes after them.", "structure": {"cell": {"a": 4.821, "b": 10.358, "c": 6.986, "beta": 89.7}, "sites": [["Ag", "4e", 0.2293, 0.0848, 0.1271], ["Ag", "4e", 0.2217, 0.7492, 0.0965], ["Se", "4e", 0.2515, 0.0924, 0.6578], ["O", "4e", 0.1034, 0.6064, 0.8557], ["O", "4e", 0.2739, 0.5347, 0.313], ["O", "4e", 0.3124, 0.2186, 0.812]], "relaxed_in": "r²SCAN", "starting_structure": "a calculated one from the Materials Project"}, "values": {"host_band_gap_eV": 3.35, "stable_charges": [1, 0, -1], "transition_levels": [{"charges": "+1/0", "above_valence_band_eV": 0.48, "below_conduction_band_eV": 2.86}, {"charges": "0/-1", "above_valence_band_eV": 1.27, "below_conduction_band_eV": 2.08}]}, "ground_state": {"method": "r²SCAN", "program": "our DFT code", "energy_above_hull_meV_per_atom": 0, "magnetic_order": "none"}, "notes_on_the_results": {"notes": ["Charges from +3 to −1 were calculated, in a supercell of 96 atoms whose images lie 11.9 Å apart. There, at one mean-value k-point, away from Γ, VASP relaxed 18 defect structures with PBEsol, and then, with r²SCAN, the best at each charge that the defect held. A relaxation stops, often at its first step in the second functional, once it is predicted to gain under 4 meV more in the first or 8 meV in the second, and that gain is counted. One that runs out of steps may have up to 50 meV left. The size correction (after Kumagai and Oba) uses a static permittivity of 8.4 to 11.7 by axis. Of three sites it is on the one that is lowest at a charge of −1, by 0.03 and 0.19 eV in PBEsol. Its other charges were started only there, and on another site its levels may differ.", "VASP then ran HSE06 on four of the defect's structures and on the perfect cell, with the atoms held. Those are the states that were stable in r²SCAN or might become so, and the hybrid hasn't tested any other charge. The valence-band top is the perfect cell's highest level, moved by r²SCAN's step from its k-point to the true top, and the gap of 3.3 eV is HSE06's by our DFT code.", "As the Fermi level rises through the gap, the defect's charge goes from +1 to 0, then −1. (+1/0) lies 0.48 eV above the valence-band top and 2.86 eV below the conduction-band bottom. (0/−1) lies 1.27 eV above the valence-band top and 2.08 eV below the conduction-band bottom.", "Counting from the valence-band top, the study from r²SCAN's energies, in the same gap, has (+1/0) at 0.94 eV; (0/−1) at 1.44 eV.", "At a charge of −1, it has 1 Se at 1.77 Å and 4 Ag at 2.25 to 2.36 Å, where O had 1 Se at 1.72 Å and 2 Ag at 2.36 to 2.45 Å, and lies 0.3 Å off the site. At a charge of 0, with one unpaired electron and 71% of the atoms' spin on one N, one Ag and one O, it has 1 Se at 1.80 Å and 4 Ag at 2.23 to 2.43 Å, where O had 1 Se at 1.72 Å and 3 Ag at 2.36 to 2.63 Å. At a charge of +1, with two unpaired electrons and 34% of the atoms' spin on one N, it has 1 Se at 1.85 Å and 4 Ag at 2.26 to 2.41 Å, where O had 1 Se at 1.72 Å and 2 Ag at 2.36 to 2.45 Å.", "At a charge of +1, HSE06 leaves a force of 0.7 eV/Å, net of any in the perfect cell, on an atom, so that state might gain up to some tenths of an eV by relaxing.", "HSE06 often makes so wide a gap too narrow, by a few tenths of an eV or, in the widest, by over 2 eV, so levels may lie further from one edge or both than is given, and one just inside the true gap may be missed."]}, "run_times": {"this_property": ["Our DFT code, r²SCAN single point (24 atoms, 36 k-points): 17 s on 4 vCPUs (AMD EPYC).", "Our DFT code, HSE06 single point with band energies (24 atoms, 45 k-points, bands at 3 k-points): 5.8 min on 16 vCPUs (AMD EPYC).", "Our DFT code, r²SCAN single point with band energies (24 atoms, 72 k-points, bands at 4 k-points): 13 s on 16 vCPUs (AMD EPYC).", "Our DFT code, r²SCAN DFPT Γ-point phonons, permittivity and Born charges with their ground state (24 atoms, 48 k-points, further k-points of its own for the field's response): 2.4 min on 16 vCPUs (AMD EPYC).", "pydefect, finite-size charge corrections, 28 runs: 2 to 4 s each on 4 vCPUs (AMD EPYC), summing to 82 s.", "Its runs, timed or not, include those on the perfect crystal, and the semilocal search for the defect's structures."]}}